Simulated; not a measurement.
{"formula": "ScTe", "space_group": "P6_3/mmc", "property": "vacancy", "of": {"defect": "Te vacancy", "charge": 0}, "method": {"name": "r²SCAN+rVV10 supercell, relaxed in a fixed cell", "program": "dft", "known_error": "In 25 pure metals the vacancy's energy was 0.3 eV from the measured one on average and up to 1.1 eV off; no alloy or metallic compound was checked, and of magnetic compounds only two oxides, whose O vacancies were 0.3 and 0.9 eV too high."}, "notes": ["It is in a supercell of 48 atoms that repeats every 10.7 Å.", "In the compound the chemical potential of Te is at most its element's, and wherever it is lower, the vacancy costs less by as much.", "The values leave out spin–orbit coupling."], "caution": "Some of these results are doubtful; see the notes after them.", "structure": {"cell": {"a": 4.116, "c": 6.901}, "sites": [["Sc", "2a", 0, 0, 0], ["Te", "2c", "1/3", "2/3", 0.25]], "relaxed_in": "r²SCAN+rVV10", "starting_structure": "a calculated one from the Materials Project"}, "values": {"formation_energy_with_its_atom_put_in_its_element_eV": 4.45, "the_same_with_no_atom_moved_eV": 4.52, "element_as": "trigonal Te (space group P3_121)", "change_of_net_moment_muB": null}, "ground_state": {"method": "r²SCAN+rVV10", "program": "dft", "energy_above_hull_meV_per_atom": 0, "magnetic_order": "none"}, "notes_on_the_results": {"notes": ["Relaxing moves the nearest atoms: 6 Sc by 0.06 Å inwards on average.", "A learned potential (PET-OMat) gave DFT its first guess. It also pushed the atoms around this vacancy to look for other minima, and the lowest that it reached in that way led DFT to the same energy as another starting structure.", "It came out with a moment of 0.7 μB, which isn't settled, since r²SCAN gives false moments to some non-magnetic metals.", "The remaining notes are on the crystal's structure and ground state.", "Another structure of this formula, a measured one (COD 2018282) in space group P6_3/mmc too but with its atoms arranged differently, lies 17 meV per atom above the crystal."]}, "run_times": {"this_property": ["The learned potential PET-OMat, relaxations of a supercell with a vacancy (47 atoms, 1 defect position): 18 s on 16 vCPUs (Intel Xeon).", "r²SCAN+rVV10 relaxation in a fixed cell, 5 runs (3×3×3 k-mesh): from 3.2 min (48 atoms, 3 steps) to 14 min (47 atoms, spin-polarised, 5 steps) on 16 vCPUs (AMD EPYC), summing to 42 min.", "r²SCAN+rVV10 single point, 12 runs: from 14 s (4 atoms, 1,344 k-points) to 22 min (47 atoms, 3×3×3 k-mesh, spin-polarised) on 16 vCPUs, summing to 1.8 h.", "r²SCAN+rVV10 single point (4 atoms, 324 k-points): 9 s on 4 vCPUs (Intel Xeon).", "Together these used 40 vCPU-hours.", "Its runs, timed or not, include those on the perfect crystal, but not any shared ones behind its element's energy."]}}